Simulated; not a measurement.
{"formula": "VMn4Ni15", "space_group": "P4/mmm", "property": "magnetocrystalline anisotropy and orbital moments", "method": {"name": "r²SCAN with spin–orbit coupling, in the projected form, by second variation, summed by tetrahedra", "program": "dft", "known_error": "On 20 ferromagnetic metals in our tests, given their measured structures and orders, it had the measured easy direction for 16 and the anisotropy constant within a factor of two for 10, but another order can reverse its sign. r²SCAN has no unique form for spins that can tilt. On 60 random magnets with small cells, in the DFT code but with smearing, older PAW data and coarser k-meshes, the spin–orbit part in its multicollinear form, which we trust less, differed from the projected form's by a median of 21%, and had the other sign for 6. In the projected form, second variation came within 10% of self-consistent runs for 56 of the 58 of those that had both."}, "notes": ["These values belong to the calculated collinear order, which may well not be the real one, and another order would have others.", "The anisotropy is for 0 K, and includes the dipolar energy. We haven't tested the orbital moments against measurements.", "An element's sites are numbered as they come in the structure.", "The remaining notes are on the crystal's structure and ground state.", "r²SCAN can give a metal moments that are too large, or that the real one lacks, and can choose the wrong order."], "caution": "The crystal's structure or ground state is in some doubt; see the notes after the results.", "structure": {"cell": {"a": 3.543, "c": 17.705}, "sites": [["V", "1a", 0, 0, 0], ["Mn", "2g", 0, 0, 0.2005], ["Mn", "2g", 0, 0, 0.3999], ["Ni", "1c", 0.5, 0.5, 0], ["Ni", "2e", 0, 0.5, 0.5], ["Ni", "2h", 0.5, 0.5, 0.1976], ["Ni", "2h", 0.5, 0.5, 0.3994], ["Ni", "4i", 0, 0.5, 0.0967], ["Ni", "4i", 0, 0.5, 0.2994]], "relaxed_in": "r²SCAN", "starting_structure": "a calculated one from the Alexandria database"}, "values": {"anisotropy_constant_MJ_per_m3": -0.059, "anisotropy_energy_meV_per_magnetic_atom": -0.0059, "easy_plane_at_right_angles_to": "c", "direction_is_clear_of_the_k_point_error": true, "field_that_turns_it_out_of_the_plane_T": 0.13, "spin_magnetisation_T": 1.16, "orbital_moments_μB": {"spins along c": {"V": -0.004, "Mn1": 0.013, "Mn2": 0.012, "Ni1": 0.003, "Ni2": 0.037, "Ni3": 0.033, "Ni4": 0.037, "Ni5": 0.016, "Ni6": 0.037}, "spins along a": {"V": -0.001, "Mn1": 0.014, "Mn2": 0.012, "Ni1": 0.002, "Ni2": 0.036, "Ni3": 0.036, "Ni4": 0.038, "Ni5": 0.014, "Ni6": 0.037}}}, "ground_state": {"method": "r²SCAN", "program": "dft", "energy_above_hull_meV_per_atom": 4, "magnetic_order": "ferromagnetic", "kind_of_order_is_decided_in_this_method": false}, "notes_on_the_results": {"notes": ["Spin–orbit coupling is added to the collinear state by second variation. In r²SCAN the spin moments within atomic spheres are V −0.17, Mn1 3.63, Mn2 3.53, Ni1 0.07, Ni2 0.73, Ni3 0.69, Ni4 0.76, Ni5 0.33, Ni6 0.75 μB. The magnetic atoms are taken to be those of Mn1, Mn2, Ni2, Ni3, Ni4 and Ni6.", "The spins lie in the plane at right angles to c. Along c they cost 0.0059 meV per magnetic atom more, so K = −0.059 MJ/m³, to within about 0.010 from the k-points and how they are summed.", "In meV per magnetic atom, the energy along a less that along c is made of +0.0047 from spin–orbit coupling in second variation with smearing, +0.0020 from removing the smearing and −0.0125 from the dipolar fields between the atoms (without a sample's shape). Half the change in each element's spin–orbit energy is V −0.0013, Mn +0.0019, Ni +0.0044. That splits what two elements cause together equally between them, and would add up to the first part if second order were exact.", "Orbital moments are means over a site's atoms, projected on orthogonalised (Löwdin) atomic orbitals, in second variation, and positive where parallel to the atom's spin.", "As a magnet it has no easy axis, and so no magnetic hardness.", "The dipolar part is summed over the spin density of the run without spin–orbit coupling. It leaves out each atom's field on itself, taking an atom to be all the points that lie nearest to it.", "In its projected form, r²SCAN sees the spin density only along the direction that is being tested, so a tilt of the spins away from that direction has no exchange field.", "The finest k-mesh has 2,904 points. The directions' energies are summed on it by tetrahedra, which have no smearing but converge more slowly with the k-mesh. The density, the spin and orbital moments and the elements' shares have a Gaussian smearing of 0.1 eV. The PAW data and the cutoff, of 528 eV, are the defaults of the DFT code.", "The remaining notes are on the crystal's structure and ground state.", "The magnetic order is undecided, since the lowest states are too close to rank with confidence."]}, "run_times": {"this_property": ["r²SCAN single point (20 atoms, 363 k-points, spin-polarised): 32 s on 8 vCPUs (Intel Xeon).", "NumPy and SciPy, dipolar sum over the spin density: 9 s on 8 vCPUs (Intel Xeon).", "r²SCAN single point with force-theorem magnetic anisotropy, continued from the converged state (20 atoms, 363 k-points, 2,904-point k-mesh for the non-self-consistent bands, spin-polarised): 10 min on 8 vCPUs (Intel Xeon).", "Together these used 88 vCPU-minutes."]}}